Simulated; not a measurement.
{"series": "Nb on In's site in different crystals, at a charge of +2, as a scatterer of heat", "what_changes": "the host, in order of its own conductivity", "about": "These values are gathered from the members' own records, and the series may have further members that aren't given here. A pair of members is compared in the methods that have both. The methods disagree on it if two put it in opposite orders, each by more than any stated margin, and it's otherwise too close to tell if one is within that margin. Signs are counted likewise. A percentage is null where the mean size is within the margin. Agreement between methods doesn't show that they're right.", "quantities": [{"quantity": "the thermal resistivity that 1e20 defects per cm³ add at 300 K, in m K/kW", "methods_and_checks": ["Each value is from VASP's force constants in that method, our T-matrix for one defect, and phono3py's Boltzmann equation, with our own sum over the three lowest branches. HSE06 and PBEsol take part of their force constants from r²SCAN, so the three aren't independent. Scattering by free carriers is left out, and for dopants that give them the measured added resistivity is typically four times r²SCAN's. For other impurities r²SCAN's is typically off by a factor of 1.6, either way. Both missed our pass mark of 1.5. Defects nearly always lower the conductivity, so the tally of signs says little here."], "members": [{"member": "In2O3", "note": "It's at 24d (0.2838, 0, 0.25).", "r²SCAN": 6.95, "HSE06": 7.45, "PBEsol": 7.95}, {"member": "ordered InGaZnO4", "r²SCAN": 8.53, "HSE06": 9.58, "PBEsol": 9.9}, {"member": "InP", "r²SCAN": 23.6, "HSE06": 24.6, "PBEsol": 29.0}], "agreement": {"all methods": {"on_each_member's_sign": {"agree": 3, "disagree": 0}, "on_each_pair's_order": {"agree": 3, "disagree": 0}}, "HSE06 against r²SCAN": {"on_each_member's_sign": {"agree": 3, "disagree": 0}, "on_each_pair's_order": {"agree": 3, "disagree": 0}, "mean_difference": 0.85, "mean_absolute_difference_as_percent_of_the_mean_size": 6.5, "mean_absolute_difference_in_changes_between_members_as_percent_of_their_mean_size": 3.3}, "PBEsol against r²SCAN": {"on_each_member's_sign": {"agree": 3, "disagree": 0}, "on_each_pair's_order": {"agree": 3, "disagree": 0}, "mean_difference": 2.59, "mean_absolute_difference_as_percent_of_the_mean_size": 19.9, "mean_absolute_difference_in_changes_between_members_as_percent_of_their_mean_size": 26.4}}}, {"quantity": "the fall in the conductivity, as a mean over directions, at 300 K with 1e20 defects per cm³, in per cent", "methods_and_checks": ["Each value is from VASP's force constants in that method, our T-matrix for one defect, and phono3py's Boltzmann equation, with our own sum over the three lowest branches. HSE06 and PBEsol take part of their force constants from r²SCAN, so the three aren't independent. Scattering by free carriers is left out, and for dopants that give them the measured added resistivity is typically four times r²SCAN's. For other impurities r²SCAN's is typically off by a factor of 1.6, either way. Both missed our pass mark of 1.5. Defects nearly always lower the conductivity, so the tally of signs says little here."], "members": [{"member": "In2O3", "note": "It's at 24d (0.2838, 0, 0.25).", "r²SCAN": 8.2, "HSE06": 8.4, "PBEsol": 8.8}, {"member": "ordered InGaZnO4", "r²SCAN": 17.4, "HSE06": 19.6, "PBEsol": 18.8}, {"member": "InP", "r²SCAN": 60.0, "HSE06": 63.3, "PBEsol": 60.3}], "agreement": {"margin": 1.0, "all methods": {"on_each_member's_sign": {"agree": 3, "disagree": 0}, "on_each_pair's_order": {"agree": 3, "disagree": 0}}, "HSE06 against r²SCAN": {"on_each_member's_sign": {"agree": 3, "disagree": 0}, "on_each_pair's_order": {"agree": 3, "disagree": 0}, "mean_difference": 1.9, "mean_absolute_difference_as_percent_of_the_mean_size": 6.7, "mean_absolute_difference_in_changes_between_members_as_percent_of_their_mean_size": 6.0}, "PBEsol against r²SCAN": {"on_each_member's_sign": {"agree": 3, "disagree": 0}, "on_each_pair's_order": {"agree": 3, "disagree": 0}, "mean_difference": 0.767, "mean_absolute_difference_as_percent_of_the_mean_size": 2.7, "mean_absolute_difference_in_changes_between_members_as_percent_of_their_mean_size": 2.1}}}, {"quantity": "the guest's mean stiffness against being moved alone, as a change in per cent from that of the atom that it replaces", "methods_and_checks": ["Each value is from VASP's force constants in that method, our T-matrix for one defect, and phono3py's Boltzmann equation, with our own sum over the three lowest branches. HSE06 and PBEsol take part of their force constants from r²SCAN, so the three aren't independent. Scattering by free carriers is left out, and for dopants that give them the measured added resistivity is typically four times r²SCAN's. For other impurities r²SCAN's is typically off by a factor of 1.6, either way. Both missed our pass mark of 1.5."], "members": [{"member": "In2O3", "note": "It's at 24d (0.2838, 0, 0.25).", "r²SCAN": 76.0, "HSE06": 82.0, "PBEsol": 78.0}, {"member": "ordered InGaZnO4", "r²SCAN": 37.0, "HSE06": 39.0, "PBEsol": 38.0}, {"member": "InP", "r²SCAN": 80.0, "HSE06": 78.0, "PBEsol": 83.0}], "agreement": {"margin": 2.0, "all methods": {"on_each_member's_sign": {"agree": 3, "disagree": 0}, "on_each_pair's_order": {"agree": 2, "disagree": 1}}, "HSE06 against r²SCAN": {"on_each_member's_sign": {"agree": 3, "disagree": 0}, "on_each_pair's_order": {"agree": 2, "disagree": 1}, "mean_difference": 2.0, "mean_absolute_difference_as_percent_of_the_mean_size": 5.2, "mean_absolute_difference_in_changes_between_members_as_percent_of_their_mean_size": 18.6}, "PBEsol against r²SCAN": {"on_each_member's_sign": {"agree": 3, "disagree": 0}, "on_each_pair's_order": {"agree": 3, "disagree": 0}, "mean_difference": 2.0, "mean_absolute_difference_as_percent_of_the_mean_size": 3.1, "mean_absolute_difference_in_changes_between_members_as_percent_of_their_mean_size": 4.7}}}]}